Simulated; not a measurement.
{"formula": "CH6F6N3P", "space_group": "R-3m", "property": "spin–orbit splittings at the band edges", "method": {"name": "r²SCAN with spin–orbit coupling", "program": "dft", "known_error": "In our tests on 11 semiconductors with no atom heavier than tellurium, r²SCAN's split-off energies were typically 5% under the measured ones (in Carrier and Wei, arXiv:cond-mat/0403409), while its gaps are usually too narrow, and its spin splittings have had only one test against measurement (Sakano et al., arXiv:1205.3005)."}, "notes": ["The bands, and so the gap, were made self-consistent with spin–orbit coupling, with no atom moved.", "The crystal has an inversion, which with time reversal keeps every level twofold, so no band's spins are split.", "Coordinates of k are in the reciprocal axes of the conventional cell.", "The remaining notes are on the crystal's structure and ground state.", "In a crystal of molecules, the gap in r²SCAN+rVV10 was typically 35 to 45% narrower than by G₀W₀ in our tests."], "values": {"r²SCAN_gap_without_the_coupling_eV": 6.02, "r²SCAN_gap_with_the_coupling_eV": 6.02, "valence_top_at": "near k = (0, 0.24, 1.31)", "conduction_bottom_at": "Γ", "valence_spin_splitting_meV": 0, "valence_spin_splitting_coefficient_α_eV_Å": 0, "conduction_spin_splitting_meV": 0, "conduction_spin_splitting_coefficient_α_eV_Å": 0}, "structure": {"cell": {"a": 8.157, "c": 15.672}, "sites": [["C", "6c", 0, 0, 0.2473], ["H", "36i", 0.0248, 0.2613, 0.7519], ["P", "3a", 0, 0, 0], ["P", "3b", 0, 0, 0.5], ["N", "18h", 0.094, 0.906, 0.7528], ["F", "18h", 0.0934, 0.9066, 0.4404], ["F", "18h", 0.0936, 0.9064, 0.0596]], "relaxed_in": "r²SCAN+rVV10", "starting_structure": "a measured one from the Crystallography Open Database"}, "ground_state": {"method": "r²SCAN+rVV10", "program": "dft", "energy_above_hull_meV_per_atom": 0, "magnetic_order": "none"}, "notes_on_the_results": {"notes": ["Without the coupling, neither edge is a threefold level that lies clear of the other bands, so no split-off energy is given.", "The remaining notes are on the crystal's structure and ground state.", "Its volume ends 11% smaller and its cell's c ends 8% shorter than in the measured structure from which it began. The calculation leaves out thermal and zero-point expansion."]}, "run_times": {"this_property": ["r²SCAN single point (34 atoms, 50 k-points): 11 s on 4 vCPUs (AMD EPYC).", "r²SCAN single point (34 atoms, 175 k-points): 7 s on 16 vCPUs (AMD EPYC).", "r²SCAN single point with band energies, 2 runs (34 atoms, 50 k-points): 7 s (bands at 17 k-points) and 10 s (bands at 43 k-points) on 16 vCPUs (AMD EPYC).", "r²SCAN+SOC single point with band energies (34 atoms, 50 k-points, with a search for the band edges over many further k-points): 13 s on 16 vCPUs (AMD EPYC).", "Together these used 11 vCPU-minutes."]}}